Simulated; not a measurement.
{"formula": "SrMg2CrN4", "space_group": "Pmn2_1", "property": "electronic permittivity and Born charges", "method": {"name": "HSE06 perturbation theory, with the ions held, on the structure from r²SCAN", "program": "dft", "known_error": "In our tests of HSE06 on 19 crystals without moments, the electronic permittivity was typically 2% from the measured one, and at worst 35% too low."}, "notes": ["The indices and the reflectance, at normal incidence, hold well below the gap and above the vibrations, and the polarisability is by Clausius and Mossotti's relation. A single permittivity is a mean over directions, and the single index and the reflectance follow from the mean electronic permittivity. The principal indices are listed lowest first, and the birefringence is their spread.", "Tensors have x along a and y in the plane of a and b, and a Born tensor is that of the atom at its site's listed position, with a row for each direction of the field. An element's sites are numbered in the structure's order.", "The structure's stability wasn't tested in HSE06.", "The remaining notes are on the crystal's structure and ground state.", "The gap in r²SCAN is typically 20 to 30% too narrow, by our tests."], "values": {"electronic_permittivity": 5.18, "refractive_index": 2.28, "principal_refractive_indices": [2.248, 2.288, 2.292], "birefringence": 0.044, "reflectance_below_the_gap": 0.152, "electronic_polarisability_Å3_per_formula_unit": 15.2, "electronic_permittivity_tensor": [[5.25, 0, 0], [0, 5.06, 0], [0, 0, 5.24]], "born_charges_e": [{"site": "Sr", "mean": 2.5, "tensor": [[2.85, 0, 0], [0, 2.15, -0.16], [0, -0.31, 2.48]]}, {"site": "Mg", "mean": 2.23, "tensor": [[2.08, -0.41, -0.45], [0.3, 2.4, 0.18], [0.53, -0.2, 2.2]]}, {"site": "Cr", "mean": 3.26, "tensor": [[3.42, 0, 0], [0, 2.87, -0.25], [0, -0.36, 3.48]]}, {"site": "N1", "mean": -2.45, "tensor": [[-1.43, 0, 0], [0, -4.19, -0.4], [0, -0.26, -1.73]]}, {"site": "N2", "mean": -2.51, "tensor": [[-1.31, 0, 0], [0, -1.58, -0.47], [0, -0.44, -4.64]]}, {"site": "N3", "mean": -2.62, "tensor": [[-3.84, 1.26, -1.21], [0.84, -2.02, 0.44], [-1.33, 0.64, -2.0]]}]}, "structure": {"cell": {"a": 7.235, "b": 5.597, "c": 5.391}, "sites": [["Sr", "2a", 0, 0.1592, 0], ["Mg", "4b", 0.2433, 0.333, 0.4862], ["Cr", "2a", 0, 0.8011, 0.4772], ["N", "2a", 0, 0.1175, 0.512], ["N", "2a", 0, 0.739, 0.1604], ["N", "4b", 0.1924, 0.6755, 0.6116]], "relaxed_in": "r²SCAN", "starting_structure": "a calculated one from the Alexandria database"}, "ground_state": {"method": "r²SCAN", "program": "dft", "energy_above_hull_meV_per_atom": 43, "magnetic_order": "none"}, "run_times": {"this_property": ["HSE06 single point (16 atoms, 24 k-points): 24 s on 16 vCPUs (Intel Xeon).", "HSE06 DFPT permittivity and Born charges with their ground state (16 atoms, 24 k-points, further k-points of its own for the field's response): 42 s on 16 vCPUs (AMD EPYC).", "Together these used 18 vCPU-minutes."]}}